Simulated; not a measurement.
{"material": "amorphous Si₇₈C₂₂ at 2.201 g/cm³", "family": "covalent amorphous films", "design": {"base": "Si", "second": "C", "second_percent": 22, "third": null, "third_percent": 0, "fourth": null, "fourth_percent": 0, "packing": 91}, "nominal_atomic_percent": {"C": 22.0, "Si": 78.0}, "method": "One cell of this glass, which learned potentials quenched from the melt and DFT then relaxed. One cell's values scatter about the glass's. Springs hindered gas molecules from forming while it was hot, and where there is Si they also hinder any O from bonding to C or H. The density is an input. So fast a quench leaves far more dangling bonds than a real film has, and the composition may really crystallise or unmix. VASP then calculated the cells in r²SCAN+rVV10 at one k-point, without spin. A cell counts as relaxed if no force is over 0.15 eV/Å. A learned potential proposes how the ions follow a strain or a field, and directions in which it slides are pinned. That can leave one cell's modulus a fifth too high. The moduli are Voigt's averages, an upper bound. Neighbours are counted within 0.4 Å of the sum of their covalent radii but not across four-membered rings, and their means are over the atoms other than hydrogen. The mean bond length averages each kind of bond's median, and leaves out bonds to hydrogen. The formation energy is from the elements' crystals and molecules, whose runs had their own cutoff and k-meshes, with no correction. The electrons' responses are plain r²SCAN's. The spectrum is of independent electrons on a finer mesh, with the empty bands raised by HSE06's shift. The index is at 633 nm, from ε∞ in a finite field, with that spectrum's dispersion. A defect's absorption can pull a cell's index below √ε∞.", "check_against_measurements": {"summary": "Against measurements on deposited films, at their measured densities, this method's mean error, and its root-mean-square error in a change, were: Young's modulus 15% high and 31% (9 cases, and 4 with no value); index 31% high and 76% (10 cases, and 7 with no value); dielectric constant κ 4% low and 23% (13 cases, and 1 with no value). Over amorphous materials of all sorts, they were 1% high and 2% for 50 bond lengths, and 1% high and 13% for 53 coordination numbers. The index did no better than predicting no change. No formation energy or thermal conductivity was compared.", "properties": {"Young's modulus": {"bar": "missed, with an error in a change of 31%, against a bar of 22% and 143% for predicting no change", "least_change_taken_as_resolved": "37%"}, "dielectric constant κ": {"bar": "missed, with an error in a change of 23%, against a bar of 15% and 40% for predicting no change", "least_change_taken_as_resolved": "27%"}, "mean bond length": {"bar": "missed, with an error in a change of 2.7% among films, against a bar of 2% and 22% for predicting no change", "least_change_taken_as_resolved": "4%"}, "mean coordination number": {"bar": "missed, with an error in a change of 13% (15% among films), against a bar of 10% and 69% for predicting no change", "least_change_taken_as_resolved": "17%"}}, "failed": {"refractive index": "an error in a change of 76%, against a bar of 3.5% and 18% for predicting no change"}}, "atoms_in_the_cell": {"C": 22, "Si": 78}, "density_g_per_cm3": 2.201, "youngs_modulus_gpa": 120.757, "mean_coordination": 3.84, "mean_bond_length_angstrom": 2.195, "formation_energy_ev_per_atom": 0.337, "pressure_gpa": -5.943, "bulk_modulus_gpa": 64.892, "shear_modulus_gpa": 50.745, "hse06_gap_between_levels_at_gamma_ev": 0.101, "failures": ["It gave no response to a field. Its gap in r²SCAN is under 0.25 eV, which is too narrow for a finite field."], "structure_from_the_learned_potential": {"cubic_cell_side_angstrom": 12.281, "positions_angstrom": {"C": [[2.111, 3.834, 6.355], [11.393, 3.841, 4.966], [3.984, 4.037, 3.748], [0.005, 5.637, 7.292], [1.171, 3.872, 2.272], [3.233, 0.44, 11.168], [4.305, 3.352, 10.921], [1.234, 5.969, 4.543], [5.192, 1.164, 3.377], [3.948, 10.861, 4.741], [1.199, 3.114, 11.459], [10.409, 2.669, 2.467], [10.743, 1.417, 11.252], [4.464, 1.922, 6.125], [5.945, 12.146, 0.552], [2.211, 1.541, 4.011], [8.106, 0.464, 2.915], [0.585, 0.996, 1.339], [3.195, 11.584, 2.038], [2.804, 6.604, 2.168], [5.92, 10.469, 2.937], [3.444, 2.065, 1.185]], "Si": [[3.196, 2.851, 5.126], [5.647, 5.029, 4.228], [6.347, 12.241, 2.393], [5.923, 10.6, 4.811], [1.402, 11.494, 1.348], [5.38, 6.268, 10.152], [10.577, 4.45, 9.472], [3.56, 0.234, 3.739], [8.721, 8.625, 3.488], [0.499, 10.792, 5.008], [0.759, 3.935, 9.751], [7.336, 7.472, 9.667], [11.989, 1.372, 7.806], [7.66, 0.096, 4.838], [7.046, 1.181, 11.955], [9.427, 0.522, 6.301], [10.942, 9.99, 8.697], [3.808, 1.671, 7.816], [6.716, 3.163, 1.05], [7.665, 7.372, 7.268], [12.072, 6.38, 3.351], [4.742, 2.735, 2.381], [3.34, 5.803, 0.543], [11.213, 2.084, 5.712], [4.813, 10.148, 9.389], [1.692, 2.684, 7.863], [1.135, 7.567, 1.877], [1.27, 4.565, 0.455], [10.501, 5.725, 7.412], [6.155, 10.252, 0.018], [3.689, 7.771, 3.329], [3.467, 7.334, 11.065], [2.368, 5.082, 3.223], [10.391, 2.035, 9.536], [9.772, 6.517, 3.302], [3.989, 9.56, 11.517], [9.374, 0.317, 11.878], [1.869, 2.12, 2.213], [7.057, 8.567, 5.281], [4.07, 0.31, 0.655], [9.574, 11.897, 1.915], [0.491, 0.81, 4.466], [5.086, 5.102, 8.12], [1.257, 5.948, 8.574], [6.532, 1.371, 9.642], [2.498, 7.221, 5.326], [9.112, 11.133, 9.902], [0.123, 6.72, 12.239], [3.008, 5.47, 7.062], [6.656, 5.308, 6.427], [5.229, 4.592, 11.906], [5.937, 1.686, 5.087], [2.854, 10.145, 8.099], [3.002, 2.334, 11.642], [2.154, 11.118, 11.391], [10.17, 7.341, 0.569], [5.003, 3.107, 9.277], [4.353, 0.174, 9.59], [8.589, 2.436, 2.683], [11.347, 1.067, 2.502], [5.929, 7.282, 3.556], [9.863, 7.798, 8.37], [0.307, 9.793, 2.666], [11.305, 11.421, 6.837], [1.259, 7.587, 10.262], [6.82, 9.059, 2.093], [12.255, 1.816, 12.055], [7.565, 3.667, 4.723], [11.631, 3.959, 3.048], [1.002, 9.862, 9.594], [9.767, 4.881, 5.182], [7.117, 9.792, 10.145], [10.304, 9.584, 2.033], [2.607, 9.995, 5.79], [0.567, 4.759, 5.806], [8.604, 0.775, 8.582], [9.451, 6.635, 10.504], [4.037, 10.133, 2.938]]}}, "structure_relaxed_by_dft": {"cubic_cell_side_angstrom": 12.281, "positions_angstrom": {"C": [[2.108, 3.838, 6.354], [11.378, 3.832, 4.962], [3.998, 4.051, 3.747], [12.273, 5.657, 7.282], [1.177, 3.873, 2.271], [3.213, 0.441, 11.181], [4.291, 3.357, 10.898], [1.232, 5.99, 4.545], [5.191, 1.17, 3.365], [3.954, 10.866, 4.758], [1.182, 3.119, 11.449], [10.407, 2.647, 2.449], [10.74, 1.389, 11.255], [4.47, 1.907, 6.122], [5.938, 12.149, 0.54], [2.208, 1.542, 4.025], [8.103, 0.438, 2.925], [0.584, 0.992, 1.342], [3.193, 11.582, 2.048], [2.816, 6.616, 2.173], [5.912, 10.465, 2.929], [3.442, 2.074, 1.177]], "Si": [[3.194, 2.864, 5.118], [5.685, 5.037, 4.215], [6.342, 12.234, 2.389], [5.928, 10.603, 4.814], [1.402, 11.497, 1.365], [5.344, 6.263, 10.144], [10.53, 4.414, 9.521], [3.567, 0.243, 3.743], [8.716, 8.643, 3.46], [0.498, 10.763, 4.975], [0.748, 3.944, 9.734], [7.308, 7.451, 9.678], [11.995, 1.362, 7.798], [7.676, 0.078, 4.843], [7.047, 1.194, 11.967], [9.448, 0.515, 6.294], [10.955, 9.995, 8.727], [3.811, 1.647, 7.818], [6.743, 3.202, 1.053], [7.74, 7.448, 7.283], [12.085, 6.39, 3.341], [4.747, 2.741, 2.367], [3.332, 5.82, 0.531], [11.221, 2.073, 5.703], [4.802, 10.132, 9.407], [1.684, 2.697, 7.876], [1.143, 7.578, 1.868], [1.283, 4.562, 0.452], [10.497, 5.681, 7.45], [6.112, 10.248, 0.021], [3.713, 7.778, 3.334], [3.452, 7.341, 11.064], [2.376, 5.089, 3.227], [10.377, 2.014, 9.538], [9.798, 6.559, 3.332], [3.95, 9.561, 11.529], [9.366, 0.293, 11.888], [1.871, 2.117, 2.21], [7.065, 8.59, 5.267], [4.06, 0.322, 0.668], [9.572, 11.871, 1.925], [0.496, 0.783, 4.472], [5.091, 5.139, 8.094], [1.253, 5.962, 8.568], [6.553, 1.411, 9.636], [2.519, 7.226, 5.341], [9.107, 11.114, 9.92], [0.132, 6.709, 12.242], [3.006, 5.479, 7.072], [6.678, 5.392, 6.425], [5.209, 4.597, 11.899], [5.955, 1.659, 5.069], [2.842, 10.155, 8.101], [2.99, 2.351, 11.634], [2.124, 11.112, 11.408], [10.193, 7.337, 0.632], [5.001, 3.133, 9.249], [4.339, 0.164, 9.628], [8.592, 2.405, 2.67], [11.355, 1.036, 2.514], [5.962, 7.28, 3.528], [9.919, 7.782, 8.418], [0.319, 9.779, 2.645], [11.321, 11.416, 6.85], [1.248, 7.581, 10.253], [6.816, 9.056, 2.061], [12.256, 1.798, 12.051], [7.555, 3.646, 4.649], [11.622, 3.964, 3.027], [0.983, 9.875, 9.622], [9.744, 4.874, 5.196], [7.113, 9.781, 10.155], [10.309, 9.581, 2.011], [2.605, 9.998, 5.784], [0.564, 4.77, 5.8], [8.606, 0.748, 8.57], [9.443, 6.625, 10.535], [4.035, 10.136, 2.947]]}}, "run_times": ["melt and quenches on learned NEPs in LAMMPS, and an anneal on PET-MAD-S 1.6, 6 runs (100 atoms): 3,444 to 4,108 s each on 4 vCPUs (AMD EPYC).", "r²SCAN+rVV10 relaxation in VASP, 6 runs (100 atoms): 318 to 790 s each on 16 vCPUs (AMD EPYC, Intel Xeon).", "r²SCAN response to a field in VASP (100 atoms): 2,211 s on 16 vCPUs (AMD EPYC).", "r²SCAN+rVV10 force constants in VASP (100 atoms): 563 s on 16 vCPUs (Intel Xeon).", "r²SCAN+rVV10 elastic constants in VASP, 6 runs (100 atoms): 780 to 1,849 s each on 16 vCPUs (AMD EPYC, Intel Xeon).", "HSE06 levels in VASP, 4 runs (100 atoms): 74 to 970 s each on 16 vCPUs (AMD EPYC, Intel Xeon).", "r²SCAN optical spectrum in VASP, 4 runs (100 atoms): 454 to 758 s each on 16 vCPUs (AMD EPYC).", "r²SCAN response to a field in VASP, with no result, 3 runs: 52 to 87 s each on 16 vCPUs (AMD EPYC)."]}